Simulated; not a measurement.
{"formula": "Cs2PtO2", "space_group": "I4/mmm", "property": "lattice thermal conductivity", "of": {"temperature_K": 600}, "method": {"name": "the phonons' Boltzmann equation with three-phonon, four-phonon and isotope scattering but none by spins, and wave-like tunnelling between branches, on forces from r²SCAN+rVV10", "program": "The DFT code, phono3py 4.13 and FourPhonon 1.3, with our own scripts for the force constants", "known_error": "In our tests near 300 K, some in PBEsol, crystals that were too anharmonic for this method or had imaginary modes came out at 0.3 to 4 times the measured value."}, "notes": ["The crystal is taken as perfectly ordered, and any mixing of its elements on one kind of site, as in a solid solution, would usually lower the conductivity, and greatly if their masses differ widely.", "Wavevectors q are in the reciprocal axes of the conventional cell.", "The values leave out spin–orbit coupling.", "The remaining notes are on the crystal's structure and ground state.", "Without a U, the gap in r²SCAN+rVV10 of a compound with moments on an open d shell can be several times too narrow.", "With spin–orbit coupling a gap in r²SCAN+rVV10 is usually too narrow, so it needn't be nearer the real one than the gap without.", "The magnetic orders were compared without spin–orbit coupling, which is strong on Pt, and can change which is lowest.", "r²SCAN+rVV10 can choose the wrong magnetic order, or give one to a crystal that really has none."], "caution": "Some of these results are doubtful; see the notes after them.", "values": {"conductivity_W_per_m_K": null}, "structure": {"cell": {"a": 4.414, "c": 13.782}, "sites": [["Cs", "4e", 0, 0, 0.3524], ["Pt", "2a", 0, 0, 0], ["O", "4e", 0, 0, 0.1336]], "relaxed_in": "r²SCAN+rVV10", "starting_structure": "a calculated one, made by putting other elements into a structure from the Materials Project or the Crystallography Open Database and relaxing it with the learned potential PET-OMat"}, "ground_state": {"method": "r²SCAN+rVV10", "program": "dft", "energy_above_hull_meV_per_atom": 0, "magnetic_order": "antiferromagnetic"}, "notes_on_the_results": {"notes": ["The conductivity isn't settled, since in displacements as large as thermal motion's at 600 K the cubic forces are 34.3% of the harmonic ones, and we trust force constants of the lattice at rest only up to 30%. The fitted force constants give no imaginary phonon.", "Its phonons' widths are on average 24.2% of their frequencies, counting none as over 100%, where we trust this perturbation theory only up to 8%. Without four-phonon scattering, whose calculated rates are unsure once they are so high, the mean width would be 8.1%. The solution itself came to 0.95 W/(m K), as a mean over directions. That and the figures below may be far off, and count as no values. In our tests, crystals that were too anharmonic mostly came out at 0.4 to 0.9 times their measured conductivities, but CuI at 4 times. The force constants were fitted to the forces in 62 randomly displaced supercells, with Born charges found by perturbation theory with PBEsol+U, on the crystal as relaxed in that, with a U of 2.5 eV on Pt.", "By direction, the solution came to 0.74 W/(m K) in the plane of a and b, and 1.35 along c.", "The forces are those of the antiferromagnetic state that was calculated, at 0 K. Its spins then have less symmetry than the crystal, so the fit averages the force constants over their domains, and misses the harmonic forces by 0.8%. Heat that the spins carry is left out, and so is their scattering of phonons. That scattering would lower the lattice's part, above all where the spins are disordered. In our test at 300 K, MnF₂, MnO and MnTe, and NiO and Fe₂O₃ with a U, came out at 0.7 to 1.4 times their measured conductivities, but Cr₂O₃ at 3.4 times.", "The heat capacity is 1.49 MJ/(m³ K). In displacements as large as classical thermal motion's, the cubic forces are 34% of the harmonic ones. The strongest bonds set that figure, which says little of a loosely held atom. Over all the modes, most of which carry little heat, the phonons' widths are on average 24.2% of their frequencies, and would be 8.1% without four-phonon scattering. Four-phonon collisions make 30% of the scattering of those that carry the heat.", "Half of the heat is carried by phonons below 33 cm⁻¹, and nine tenths below 64, in a spectrum that reaches 780 and whose widest gap runs from 249 to 717. Half is carried by free paths of over 5.1 nm, in modes that hold 3.5% of the heat capacity. Half is carried by phonons that are faster than 1.4 km/s, and half by those that live longer than 3.4 ps. These medians follow whichever modes still carry the heat, so more scattering can raise them.", "By frequency, in steps of 10 cm⁻¹ from zero, the shares of the heat are 10, 17, 16, 21, 15, 8, 7 and 2%, with 3% above 80. By branch, counted from the lowest at each wavevector, the first 6 carry 34, 26, 22, 4, 4 and 5%, and the other 9 together 5%.", "These are the 8 modes with the largest shares of the heat on this mesh of 2,890 wavevectors, each with its number of equivalent wavevectors, its frequency, speed and lifetime, and their joint share: branch 3 at q = (1/17, 0, 0), ×4, 11 cm⁻¹, 2.4 km/s, 54 ps, 3.5%; branch 3 at q = (1/17, 0, 1/5), ×8, 18 cm⁻¹, 2.9 km/s, 11 ps, 1.9%; branch 1 at q = (1/17, 0, 0), ×4, 5 cm⁻¹, 1.1 km/s, 110 ps, 1.5%; branch 1 at q = (1/17, 1/17, 1/5), ×8, 8 cm⁻¹, 1.0 km/s, 73 ps, 1.4%; branch 1 at q = (1/17, 1/17, 0), ×4, 6 cm⁻¹, 0.94 km/s, 140 ps, 1.3%; branch 1 at q = (1/17, 0, 1/5), ×8, 10 cm⁻¹, 1.5 km/s, 25 ps, 1.2%; branch 1 at q = (0, 0, 1/5), ×2, 5 cm⁻¹, 1.1 km/s, 120 ps, 1.0%; branch 2 at q = (0, 0, 1/5), ×2, 5 cm⁻¹, 1.1 km/s, 120 ps, 1.0%. The modes nearest Γ also stand for the longer waves that the mesh misses, so their shares, and those of the lowest frequencies, depend on the mesh. The four-phonon rates are sampled at random, so the lifetime and share of a mode that is scattered mostly that way can be far off.", "It would be 54% higher without four-phonon scattering, the same with one isotope of each element, and 1% lower by relaxation times, which treat every collision as resisting the flow. Tunnelling between modes gives 30% of it, or 0.29 W/(m K), which is left out of the shares of the heat above. Our own correction for the longest sound waves, which phono3py's mesh samples poorly, gives 5% of the conductivity. In grains of 100 nm, whose walls scatter every phonon, it is 0.86 W/(m K), or 91% as much. That includes 0.29 W/(m K) of tunnelling, which was calculated again with the walls' scattering added to the modes' widths. Of the heat in those grains, tunnelling aside, half is carried below 36 cm⁻¹ and nine tenths below 65, and the lowest three branches carry 80%. With tunnelling, the conductivity within such a grain is 0.66 W/(m K) along a, 0.66 along b and 1.27 along c. Tunnelling isn't calculated again for the mean values without four-phonon scattering and with one isotope of each element, but is held at 0.29 W/(m K).", "By the fitted force constants, the lowest optical mode at Γ is 48 cm⁻¹, moving the atoms mostly perpendicular to c, with 88% of its kinetic energy on Cs and 12% on O; and the lowest mode of the waves that double the cell, at the zone-boundary point q = (0, 0, 1), is 22 cm⁻¹, moving the atoms mostly perpendicular to c, with 47% of its kinetic energy on Pt and 46% on Cs. Under 40 cm⁻¹ the fit can be off by tens of cm⁻¹, and can hide a weak instability. A mode can be low because its atoms are heavy, so these shares needn't show which atom is held most loosely.", "At 600 K its phonons are strongly damped. Heat then also shifts their frequencies, which is left out, and can change the value by a third or more.", "A separate calculation of its harmonic spectrum, by frozen waves, found no imaginary mode at its own wavevectors."]}, "run_times": {"this_property": ["Drawing of randomly displaced supercells: 1 s on 4 vCPUs (Intel Xeon).", "r²SCAN+rVV10 single point, 66 runs (spin-polarised): from 7 s (30 atoms, 2×2×2 k-mesh) to 1.8 min (50 atoms, 18 k-points) on 16 vCPUs, summing to 33 min.", "PBEsol+U single point, 5 runs (10 atoms, spin-polarised): from 9 s (36 k-points) to 36 s (144 k-points) on 4 vCPUs (Intel Xeon), summing to 78 s.", "PBEsol+U search for the lowest filling of the orbitals, 2 runs (10 atoms, 12 k-points, spin-polarised, light settings): 6 to 7 s each on 4 vCPUs (Intel Xeon).", "PBEsol+U relaxation (10 atoms, 36 k-points, spin-polarised, 5 steps): 21 s on 4 vCPUs (Intel Xeon).", "PBEsol+U single point with band energies, 2 runs (10 atoms, 144 k-points, spin-polarised): 17 s (bands at 87 k-points) and 22 s (bands at 99 k-points) on 16 vCPUs (Intel Xeon).", "PBEsol+U DFPT permittivity and Born charges with their ground state (10 atoms, 108 k-points, further k-points of its own for the field's response, spin-polarised): 63 s on 16 vCPUs (Intel Xeon).", "phono3py and FourPhonon, phonon Boltzmann transport with three-phonon scattering and randomly sampled four-phonon processes, after a fit of force constants to given forces (5 atoms, 2,890 three-phonon q-points): 2.4 min on 16 vCPUs (Intel Xeon).", "Together these used 9.9 vCPU-hours."]}}